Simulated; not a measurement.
{"series": "Exchange of hydroxide, oxide or water for C₃H₄O₄, to give Ge(IV) with 1 × malonate, at a net charge of q", "what_changes": "the net charge q, by protons", "about": "These values are gathered from the members' own records, and the series may have further members that aren't given here. A pair of members is compared in the methods that have both. The methods disagree on it if two put it in opposite orders, each by more than any stated margin, and it's otherwise too close to tell if one is within that margin. Signs are counted likewise. A percentage is null where the mean size is within the margin. Agreement between methods doesn't show that they're right.", "quantities": [{"quantity": "log₁₀ K of exchange, with 12 outer waters", "methods_and_checks": ["Single points in def2-TZVPD and SMD water, with any CCSD(T) in a local approximation (DLPNO) and near its basis limit, on B3LYP-D4's structures and vibrations of the lowest forms that a learned potential proposed, at 25 °C. Any CCSD(T) has ωB97M-V's outer waters. All methods share their arrangements, which scatter by about 6 kJ/mol a solute, so small differences between members may be chance. We found too few measured constants of this sort to check it. As a rough guide, this is the check of our binding constants. Against 553 binding constants that were measured, or follow from measured constants, ωB97M-V's values with 12 outer waters were 2.5 powers of ten off on average (50% of their mean size), with a mean error of +1.8."], "members": [{"member": "q = 0", "note": "[Ge(OH)₄] + C₃H₄O₄ ⇌ [Ge(C₃H₃O₄)(OH)₃(H₂O)].", "ωB97M-V": -0.7, "PBE0-D3(BJ)": -2.2, "r²SCAN-D4": -0.5}, {"member": "q = −1", "note": "[Ge(OH)₅]⁻ + C₃H₄O₄ ⇌ [Ge(C₃H₂O₄)(OH)₃(H₂O)]⁻ + H₂O.", "ωB97M-V": 6.6, "PBE0-D3(BJ)": 5.5, "r²SCAN-D4": 5.9, "CCSD(T)": 4.6}, {"member": "q = −2", "note": "[Ge(OH)₆]²⁻ + C₃H₄O₄ ⇌ [Ge(C₃H₂O₄)(OH)₄]²⁻ + 2 H₂O. Its record lists a doubt.", "ωB97M-V": 11.7, "PBE0-D3(BJ)": 11.6, "r²SCAN-D4": 8.6, "CCSD(T)": 15.2}], "agreement": {"margin": 0.5, "all methods": {"on_each_member's_sign": {"agree": 2, "disagree": 0, "too_close_to_tell": 1}, "on_each_pair's_order": {"agree": 3, "disagree": 0}}, "PBE0-D3(BJ) against ωB97M-V": {"on_each_member's_sign": {"agree": 3, "disagree": 0}, "on_each_pair's_order": {"agree": 3, "disagree": 0}, "mean_difference": -0.9, "mean_absolute_difference_as_percent_of_the_mean_size": 14.2, "mean_absolute_difference_in_changes_between_members_as_percent_of_their_mean_size": 11.3}, "r²SCAN-D4 against ωB97M-V": {"on_each_member's_sign": {"agree": 2, "disagree": 0, "too_close_to_tell": 1}, "on_each_pair's_order": {"agree": 3, "disagree": 0}, "mean_difference": -1.2, "mean_absolute_difference_as_percent_of_the_mean_size": 21.1, "mean_absolute_difference_in_changes_between_members_as_percent_of_their_mean_size": 26.6}, "CCSD(T) against ωB97M-V": {"on_each_member's_sign": {"agree": 2, "disagree": 0}, "on_each_pair's_order": {"agree": 1, "disagree": 0}, "mean_difference": 0.75, "mean_absolute_difference_as_percent_of_the_mean_size": 30.1, "mean_absolute_difference_in_changes_between_members_as_percent_of_their_mean_size": 107.8}}}, {"quantity": "log₁₀ K of exchange, with no outer waters", "methods_and_checks": ["Single points in def2-TZVPD and SMD water, with any CCSD(T) in a local approximation (DLPNO) and near its basis limit, on B3LYP-D4's structures and vibrations of the lowest forms that a learned potential proposed, at 25 °C. Each species' form was chosen by ωB97M-V, allowing for outer waters, and so needn't be its lowest without them, or in another method. We found too few measured constants of this sort to check it. As a rough guide, this is the check of our binding constants. Against 553 binding constants that were measured, or follow from measured constants, ωB97M-V's values with no outer waters were 9.3 powers of ten off on average (185% of their mean size), with a mean error of +9.3."], "members": [{"member": "q = 0", "note": "[Ge(OH)₄] + C₃H₄O₄ ⇌ [Ge(C₃H₃O₄)(OH)₃] + H₂O.", "ωB97M-V": -2.3, "PBE0-D3(BJ)": -2.6, "r²SCAN-D4": -2.5, "LC-ωPBE-D3(BJ)": -2.5, "CCSD(T)": -2.6}, {"member": "q = −1", "note": "[Ge(OH)₅]⁻ + C₃H₄O₄ ⇌ [Ge(C₃H₂O₄)(OH)₃(H₂O)]⁻ + H₂O.", "ωB97M-V": 5.8, "PBE0-D3(BJ)": 5.5, "r²SCAN-D4": 6.2, "LC-ωPBE-D3(BJ)": 5.5, "CCSD(T)": 3.9}, {"member": "q = −2", "note": "[Ge(OH)₆]²⁻ + C₃H₄O₄ ⇌ [Ge(C₃H₂O₄)(OH)₄]²⁻ + 2 H₂O. Its record lists a doubt.", "ωB97M-V": 20.2, "PBE0-D3(BJ)": 22.2, "r²SCAN-D4": 20.6, "LC-ωPBE-D3(BJ)": 21.6, "CCSD(T)": 23.6}], "agreement": {"margin": 0.5, "all methods": {"on_each_member's_sign": {"agree": 3, "disagree": 0}, "on_each_pair's_order": {"agree": 3, "disagree": 0}}, "PBE0-D3(BJ) against ωB97M-V": {"on_each_member's_sign": {"agree": 3, "disagree": 0}, "on_each_pair's_order": {"agree": 3, "disagree": 0}, "mean_difference": 0.467, "mean_absolute_difference_as_percent_of_the_mean_size": 9.2, "mean_absolute_difference_in_changes_between_members_as_percent_of_their_mean_size": 10.2}, "r²SCAN-D4 against ωB97M-V": {"on_each_member's_sign": {"agree": 3, "disagree": 0}, "on_each_pair's_order": {"agree": 3, "disagree": 0}, "mean_difference": 0.2, "mean_absolute_difference_as_percent_of_the_mean_size": 3.5, "mean_absolute_difference_in_changes_between_members_as_percent_of_their_mean_size": 2.7}, "LC-ωPBE-D3(BJ) against ωB97M-V": {"on_each_member's_sign": {"agree": 3, "disagree": 0}, "on_each_pair's_order": {"agree": 3, "disagree": 0}, "mean_difference": 0.3, "mean_absolute_difference_as_percent_of_the_mean_size": 6.7, "mean_absolute_difference_in_changes_between_members_as_percent_of_their_mean_size": 7.6}, "CCSD(T) against ωB97M-V": {"on_each_member's_sign": {"agree": 3, "disagree": 0}, "on_each_pair's_order": {"agree": 3, "disagree": 0}, "mean_difference": 0.4, "mean_absolute_difference_as_percent_of_the_mean_size": 19.8, "mean_absolute_difference_in_changes_between_members_as_percent_of_their_mean_size": 23.6}}}, {"quantity": "the product's shortest bond from the centre to that ligand, in Å", "methods_and_checks": ["B3LYP-D4 in C-PCM water, with no outer waters. Each species' form was chosen by ωB97M-V, allowing for outer waters, and so needn't be its lowest without them, or in another method."], "members": [{"member": "q = 0", "note": "In [Ge(C₃H₃O₄)(OH)₃].", "B3LYP-D4": 1.833}, {"member": "q = −1", "note": "In [Ge(C₃H₂O₄)(OH)₃(H₂O)]⁻.", "B3LYP-D4": 1.937}, {"member": "q = −2", "note": "In [Ge(C₃H₂O₄)(OH)₄]²⁻.", "B3LYP-D4": 2.149}]}]}